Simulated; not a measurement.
{"reaction": "TaF4(NEtMe) → TaHF4 + MeN=CHMe", "what": "β-Hydride elimination from NEtMe in (ethylmethylamido)tetrafluorotantalum, in the gas", "ligands": {"NEtMe": "ethylmethylamido"}, "about": "Each species is calculated as one uncharged molecule in vacuum, in its lowest form found, whatever its form in a real solid, liquid or vapour. Molecules are chosen to fill series, and some have never been made.", "series": ["β-Hydride elimination from X in TaF4X, in the gas", "β-Hydride elimination from NEtMe in Ta(NEtMe)Z4, in the gas"], "method": {"program": "The DFT code, in Gaussian basis sets, with all electrons and scalar relativity (X2C).", "structures": "Shapes, conformers and spins were searched with the learned potential OrbMol-v2. The lowest few of each spin were then relaxed in PBE0-D3(BJ), which also gave the harmonic vibrations. That used x2c-TZVPPall on C and H, and the energies' basis on other atoms.", "energies": "Single points on those structures, each with a search for lower electronic states, in x2c-TZVPPall (quadruple zeta from K on) with added diffuse functions, and with no counterpoise correction. Open shells are unrestricted, and so is a singlet where that lowers it. Each species has the spin that is lowest in ωB97M-V, which is the main method. ωB97M(2) is a double hybrid.", "CCSD(T)": "On restricted Hartree–Fock orbitals, in x2c-TZVPPall, plus MP2's change on going to x2c-QZVPPall with added diffuse functions. Hf to Hg instead have cc-pwCVTZ-PP and cc-pwCVQZ-PP, with core potentials. The valence is correlated, with any shells just under it, and the rest is frozen. It isn't extrapolated to a complete basis.", "thermal_terms": "An ideal gas at 1 bar, of rigid rotors with PBE0-D3(BJ)'s unscaled harmonic vibrations. The entropy of modes under about 100 cm⁻¹ is damped by Grimme's formula. Only one conformer counts, so entropies and free energies of floppy molecules are rough. All the methods share these terms, and the spin–orbit shift.", "charges_and_bond_orders": "Intrinsic charges and spin populations come from the DFT code's own form of intrinsic atomic orbitals, and bond orders are Wiberg–Mayer indices in similar orbitals.", "spin_orbit_coupling": "Its shift is that of self-consistent two-component PBE0, in a triple-zeta basis with spin–orbit core potentials on heavy atoms. A light degenerate radical has its first-order lowering instead, and a free F, Cl or Br atom has its hydride's shift plus that lowering (an atom's from the DFT code's built-in PBE atom)."}, "check_against_measurements": "This kind of step is unchecked, as the check had no such case. On 16 measured enthalpies of reductive elimination (of H2, CH4, SiH4 or a halogen, mostly from groups 13 and 14), ωB97M-V is off by a mean of 11 kJ/mol (3.7%), and passes the marks that were set beforehand.", "check_of_the_search": "Of 139 random reactions that were searched again, with 2.5 times the effort and other random starts, 0 of 263 species and 2 of 32 saddles came out over 4 kJ/mol lower. The largest fall in a barrier was 41 kJ/mol (13%). The reaction enthalpies moved by a mean of 0.1 kJ/mol (0.04%). That leaves out 1 whose repeat hadn't ended.", "products_less_reactants": {"enthalpy_at_298_K_kJ_per_mol": {"ωB97M-V": 194.4, "PBE0-D3(BJ)": 202.7, "r²SCAN-D4": 200.2, "ωB97M(2)": 202.6, "CCSD(T)": 201.7}, "agreement": "The 5 values agree on its sign. They span 8 kJ/mol, or 4% of ωB97M-V's.", "its_parts_kJ_per_mol": {"ωB97M-V electronic energy": 212.3, "spin–orbit shift": -0.2, "PBE0-D3(BJ) zero-point energy": -17.8, "heating to 298 K": 0.0}, "PBE0-D3(BJ)_entropy_at_298_K_J_per_mol_K": 165, "ωB97M-V_Gibbs_energy_at_1_bar_kJ_per_mol": {"298 K": 145, "500 K": 109, "700 K": 73}, "D3(BJ)_dispersion's_part_of_PBE0's_value_kJ_per_mol": 15.2}, "barrier": {"path": "One step, in the reactant's spin, in which a hydrogen moves from the ligand's β carbon to the centre, through a four-membered ring. No other mechanism was searched, and one may be faster.", "search": "It's the lowest found in 16 tries with the learned potential OrbMol-v2, refined in PBE0-D3(BJ). Only the potential's own saddle, which lies close by, was followed downhill to both sides.", "check_against_measurements": "This reaction counts as unchecked, as the check had too few cases like it. A check on 9 measured activation energies (of β-hydride elimination from alkyls of B, Al and Ga, and of the decay of SiH4, Si2H6 and GeH4) missed its marks, as only 5 gave a saddle in PBE0. With ωB97M-V added for such saddles, 9 of the same cases give one, and ωB97M-V is off by a mean of 10 kJ/mol (6.3%), and most on Si2H6, whose saddle lies under its products. Its changes between like molecules are 83% off, and too few are clear for a verdict.", "notes": ["In enthalpy the saddle lies below the separate products, so parting those takes more than this barrier."], "from_the_separate_reactants_to_the_saddle_without_tunnelling": {"enthalpy_at_298_K_kJ_per_mol": {"ωB97M-V": 162.9, "PBE0-D3(BJ)": 169.3, "r²SCAN-D4": 159.7, "ωB97M(2)": 166.3, "CCSD(T)": 168.0}, "agreement": "The 5 values agree on its sign. They span 10 kJ/mol, or 6% of ωB97M-V's.", "its_parts_kJ_per_mol": {"ωB97M-V electronic energy": 177.3, "spin–orbit shift": 0.5, "PBE0-D3(BJ) zero-point energy": -13.2, "heating to 298 K": -1.6}, "PBE0-D3(BJ)_entropy_at_298_K_J_per_mol_K": -13, "ωB97M-V_Gibbs_energy_at_1_bar_kJ_per_mol": {"298 K": 167, "500 K": 168, "700 K": 169}, "D3(BJ)_dispersion's_part_of_PBE0's_value_kJ_per_mol": -1.3}, "saddle_in_PBE0-D3(BJ)": {"imaginary_wavenumber_cm⁻¹": 353, "breaking": [{"bond": "C–H", "length_Å": 1.819, "order": 0.23}, {"bond": "Ta–N", "length_Å": 2.196, "order": 0.49}], "forming": [{"bond": "Ta–H", "length_Å": 1.855, "order": 0.53}], "moving_hydrogen's_intrinsic_charge_e": -0.23, "centre's_intrinsic_charge_e": 2.03, "atoms_Å": "Ta 0.000 0.000 0.000; F -0.188 -1.592 0.970; F 1.580 0.742 0.697; F -1.319 0.829 1.023; F -0.154 1.284 -1.369; C 0.280 -1.896 -3.314; C 0.510 -1.801 -1.848; N 1.435 -1.065 -1.275; C 2.304 -0.239 -2.100; H 1.073 -2.519 -3.741; H 0.323 -0.922 -3.798; H -0.676 -2.370 -3.526; H -0.979 -0.931 -1.271; H 0.097 -2.598 -1.237; H 2.984 0.299 -1.443; H 1.755 0.495 -2.698; H 2.894 -0.868 -2.770"}}, "rates": {"method": "Transition-state theory for this one path, with no tunnelling or recrossing. It's capped where the step or its reverse would outrun the collisions of hard spheres 5 Å across. It's the forward rate alone, in the high-pressure limit, so a small molecule at a reactor's pressure can be far slower, and a surface far faster. The rates aren't checked against measurements, and an error of 10 kJ/mol changes one 8-fold at 300 °C. The methods share their entropies, whose error can be tenfold too, and isn't in the spread.", "200 °C": {"log10_of_the_rate_per_s": {"ωB97M-V": -5.6, "PBE0-D3(BJ)": -6.3, "r²SCAN-D4": -5.2, "ωB97M(2)": -5.9, "CCSD(T)": -6.1}, "spread_across_methods_in_powers_of_ten": 1.1, "in_ωB97M-V": {"set_by": "the saddle", "ΔH_kJ_per_mol": 162, "log10_of_the_prefactor_of_exp(−ΔH/RT)_per_s": 12.4}}, "300 °C": {"log10_of_the_rate_per_s": {"ωB97M-V": -2.3, "PBE0-D3(BJ)": -2.9, "r²SCAN-D4": -2.0, "ωB97M(2)": -2.6, "CCSD(T)": -2.8}, "spread_across_methods_in_powers_of_ten": 0.9, "in_ωB97M-V": {"set_by": "the saddle", "ΔH_kJ_per_mol": 162, "log10_of_the_prefactor_of_exp(−ΔH/RT)_per_s": 12.5}}, "400 °C": {"log10_of_the_rate_per_s": {"ωB97M-V": 0.0, "PBE0-D3(BJ)": -0.5, "r²SCAN-D4": 0.3, "ωB97M(2)": -0.3, "CCSD(T)": -0.4}, "spread_across_methods_in_powers_of_ten": 0.7, "in_ωB97M-V": {"set_by": "the saddle", "ΔH_kJ_per_mol": 162, "log10_of_the_prefactor_of_exp(−ΔH/RT)_per_s": 12.6}}}, "species": [{"species": "TaF4(NEtMe)", "name": "(ethylmethylamido)tetrafluorotantalum", "formula": "C3H8F4NTa", "spin": "singlet", "starts_relaxed": {"by the learned potential": 32, "by DFT, until clearly higher": 2}, "in_PBE0-D3(BJ)": {"bonds_to_the_centre": [{"ligand": "F", "count": 2, "distances_Å": {"Ta–F": 1.888}, "bond_order": 0.77, "relaxed_force_constant_N_per_m": 398, "ligand's_intrinsic_charge_e": -0.5}, {"ligand": "F", "count": 2, "distances_Å": {"Ta–F": 1.869}, "bond_order": 0.8, "relaxed_force_constant_N_per_m": 420, "ligand's_intrinsic_charge_e": -0.48}, {"ligand": "NEtMe", "count": 1, "distances_Å": {"Ta–N": 1.919}, "bond_order": 1.15, "relaxed_force_constant_N_per_m": 395, "ligand's_intrinsic_charge_e": -0.13}], "angles_degrees": {"F–Ta–F": [86, 87, 88, 89, 135, 167], "F–Ta–N": [96, 112, 113]}, "centre's_charge_e": {"intrinsic": 2.08, "Bader": 3.1}, "dipole_moment_D": 4.36, "highest_filled_level_eV": -7.91, "orbital_gap_eV": 6.07, "zero_point_energy_kJ_per_mol": 313.8, "entropy_at_298_K_J_per_mol_K": 469, "strongest_harmonic_infrared_bands_[cm⁻¹,km/mol]": [[635, 237], [669, 184], [695, 102], [1027, 82], [3031, 66]], "atoms_Å": "Ta 0.000 0.000 0.000; F -0.659 -1.754 0.234; F 1.530 -0.504 0.948; F -1.714 0.586 0.460; F 0.619 1.772 0.185; C -0.097 -2.191 -3.226; C -0.688 -0.886 -2.730; N 0.236 -0.112 -1.901; C 1.322 0.532 -2.617; H 0.177 -2.829 -2.385; H 0.787 -2.026 -3.842; H -0.831 -2.724 -3.834; H -0.996 -0.252 -3.569; H -1.591 -1.093 -2.150; H 1.909 1.154 -1.941; H 0.919 1.176 -3.405; H 1.990 -0.203 -3.071"}}, {"species": "TaHF4", "name": "tetrafluorohydridotantalum", "formula": "HF4Ta", "spin": "singlet", "starts_relaxed": {"by the learned potential": 16, "by DFT, until clearly higher": 3}, "in_PBE0-D3(BJ)": {"bonds_to_the_centre": [{"ligand": "H", "count": 1, "distances_Å": {"Ta–H": 1.739}, "bond_order": 0.87, "relaxed_force_constant_N_per_m": 226, "ligand's_intrinsic_charge_e": -0.2}, {"ligand": "F", "count": 2, "distances_Å": {"Ta–F": 1.866}, "bond_order": 0.83, "relaxed_force_constant_N_per_m": 464, "ligand's_intrinsic_charge_e": -0.46}, {"ligand": "F", "count": 2, "distances_Å": {"Ta–F": 1.841}, "bond_order": 0.87, "relaxed_force_constant_N_per_m": 496, "ligand's_intrinsic_charge_e": -0.44}], "angles_degrees": {"F–Ta–F": [93, 126, 166], "F–Ta–H": [83, 117]}, "centre's_charge_e": {"intrinsic": 2.01, "Bader": 3.01}, "dipole_moment_D": 0.17, "highest_filled_level_eV": -10.06, "orbital_gap_eV": 7.68, "zero_point_energy_kJ_per_mol": 43.2, "entropy_at_298_K_J_per_mol_K": 340, "strongest_harmonic_infrared_bands_[cm⁻¹,km/mol]": [[223, 20], [669, 298], [733, 31], [757, 193], [1976, 124]], "atoms_Å": "Ta 0.000 0.000 0.000; H -0.518 0.851 -1.426; F -0.108 1.696 0.771; F -1.320 -0.689 1.082; F 1.815 -0.125 0.281; F -0.030 -1.471 -1.148"}}, {"species": "MeN=CHMe", "name": "N-methylethanimine", "formula": "C3H7N", "smiles": "CC=NC", "spin": "singlet"}], "run_times": ["search over shapes, conformers and spins, with the learned potential OrbMol-v2, 3 runs (6 to 17 atoms): 14 to 85 s each on 4 vCPUs (AMD EPYC).", "PBE0-D3(BJ) relaxations and vibrations, in the DFT code (17 atoms): 632 s on 8 vCPUs (AMD EPYC).", "single points in four functionals, with PBE0's charges and bond orders, in the DFT code, 2 runs (17 atoms): 235 to 240 s each on 8 vCPUs (AMD EPYC).", "PBE0-D3(BJ) relaxations and vibrations, in the DFT code, 2 runs (6 to 11 atoms): 15 to 268 s each on 4 vCPUs (AMD EPYC).", "single points in four functionals, with PBE0's charges and bond orders, in the DFT code, 2 runs (6 to 11 atoms): 34 to 64 s each on 4 vCPUs (AMD EPYC).", "PBE0 single points without and with spin–orbit coupling, in the DFT code, 2 runs (17 atoms): 22 to 24 s each on 8 vCPUs (AMD EPYC).", "CCSD(T) in a triple-zeta basis, and MP2 in a quadruple-zeta one, in the DFT code, 2 runs (17 atoms): 545 to 575 s each on 32 vCPUs (AMD EPYC, Intel Xeon).", "PBE0 single points without and with spin–orbit coupling, in the DFT code, 2 runs (6 to 11 atoms): 4 to 9 s each on 4 vCPUs (AMD EPYC).", "CCSD(T) in a triple-zeta basis, and MP2 in a quadruple-zeta one, in the DFT code, 2 runs (6 to 11 atoms): 12 to 41 s each on 8 vCPUs (AMD EPYC).", "search for the saddle point, with the learned potential OrbMol-v2 (17 atoms): 418 s on 4 vCPUs (AMD EPYC).", "PBE0-D3(BJ) saddle search and vibrations, in the DFT code (17 atoms): 289 s on 8 vCPUs (AMD EPYC)."]}